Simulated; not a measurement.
{"series": "The residual resistivity of metals with Cr on sites of the host, about 25 for each 100 of all the crystal's sites", "what_changes": "the host", "about": "These values are gathered from the members' own records, and the series may have further members that aren't given here. A pair of members is compared in the methods that have both. The methods disagree on it if two put it in opposite orders, each by more than any stated margin, and it's otherwise too close to tell if one is within that margin. Signs are counted likewise. A percentage is null where the mean size is within the margin. Agreement between methods doesn't show that they're right.", "quantities": [{"quantity": "the residual resistivity, in µΩ·cm", "methods_and_checks": ["The Kubo–Greenwood formula on plane-wave DFT in VASP, with our own extrapolation from an added scattering rate η to none, in three random supercells of about 200 sites, with their atoms at rest after relaxations by a learned potential and then PBEsol. The cells' scatter leaves a value unsure by several per cent or more, in all the methods alike, so close members' order is unsure. We didn't calculate whether a crystal would hold so much disorder. We compared about 680 of our results with about 3 defects for each 100 sites, in PBEsol, with the dilute limit by another method and program, which they needn't match exactly. In hosts with ample carriers, about 530 defects with no spin gave a median of 0.99 times that limit, with four fifths between 0.78 and 1.22 times, and all between 0.3 and 2.5. Another 70 weak scatterers, whose limit is under 5 µΩ·cm, gave 0.8 to 2.3 times, and 34 that were run with spin 0.2 to 1.9. In semimetals and other hosts with few carriers, 46 gave 0.1 to 3.3 times. That leaves out the cases that we call unresolved and ten whose guests lay in another place, and no larger amount was compared. The functionals share these errors, so their spread is no bound on them. This method narrowly passed its lab check on crystals. r²SCAN (or PBEsol, for three with moments) was off by a factor of 1.32 on average, where our limit for passing is 1.35, against the measured residual resistivities of 21 crystals with 2 to 26% of vacancies or solutes. It gave 0.6 to 1.3 times the measured value, but 3.5 times for one nitride whose perfect crystal is unstable. It put in the right order all ten pairs that differ only in amount, and whose measured values differ by over 20%. None had interstitials or exchanged atoms, and none was of NiAl, TiN, Ru, Mo, Rh or Ir."], "members": [{"member": "Mo (bcc), with 25.0 for each 100 of all its sites", "note": "In r²SCAN the cells differ so much that the value is over 15% unsure. Its moments began parallel, and its electrons' spins never flip. Unaligned moments or spin–orbit coupling could raise the value. r²SCAN tends to overestimate metals' moments. The methods differ by over 30%. It rests on only 2 of the three cells. ", "PBEsol": 3.5, "r²SCAN": 6.3, "LDA": 3.5}, {"member": "W (bcc), with 25.0 for each 100 of all its sites", "note": "In r²SCAN, PBEsol and LDA a higher range of η moves the value by over 20%. Spin–orbit coupling, which these values lack, raised the resistivity of a lone defect of their sort by 54% in our other runs.", "r²SCAN": 5.1, "PBEsol": 5.0, "LDA": 5.1}], "agreement": {"margin": 2.0, "all methods": {"on_each_member's_sign": {"agree": 2, "disagree": 0}, "on_each_pair's_order": {"agree": 0, "disagree": 0, "too_close_to_tell": 1}}, "r²SCAN against PBEsol": {"on_each_member's_sign": {"agree": 2, "disagree": 0}, "on_each_pair's_order": {"agree": 0, "disagree": 0, "too_close_to_tell": 1}, "mean_difference": 1.45, "mean_absolute_difference_as_percent_of_the_mean_size": 34.1, "mean_absolute_difference_in_changes_between_members_as_percent_of_their_mean_size": null}, "LDA against PBEsol": {"on_each_member's_sign": {"agree": 2, "disagree": 0}, "on_each_pair's_order": {"agree": 0, "disagree": 0, "too_close_to_tell": 1}, "mean_difference": 0.05, "mean_absolute_difference_as_percent_of_the_mean_size": 1.2, "mean_absolute_difference_in_changes_between_members_as_percent_of_their_mean_size": null}}}]}